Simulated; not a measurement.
{"formula": "Rb2InGaBr6", "space_group": "Fm-3m", "property": "orbital make-up of the electronic states", "method": {"name": "r²SCAN+rVV10, with Löwdin's projections of the states", "program": "our DFT code", "known_error": "In our tests on 61 crystals, our DFT code and VASP agreed within 0.05 eV on a centre and 1 point on a share nine times in ten, but another choice of orbitals often changes a share by 10 to 60% of itself, and typically moves a centre by 0.1 eV, or by 0.3 for an early metal's d and 0.7 for a metal's p."}, "notes": ["Our DFT code projects the states on free atoms' orbitals, made orthogonal by Löwdin's method, and our own script averages over energy, so counts and shares are approximate.", "A shell's centre is the mean energy of the middle 80% of its filled states, over all its element's atoms, and its marks are the means around their 10% and 90% points. Its count includes its share of the bonds, so a formally empty shell has one too.", "Energies are from the valence-band top, and states are counted down to −17 eV. A shell may have gaps between its marks, so its centre is a mean and needn't be a level. Weight in a distant band can pull a mark far out, and the centre too.", "The shares of the highest filled and the lowest empty state are means over any states that are degenerate with them. Those within 0.3 eV can differ, since a flatter band nearby can outweigh that state.", "The rest of the states lies in shells that aren't named, such as most elements' outer s, or in no orbital, as between the atoms. Most metals' empty p shells aren't projected on, so their neighbours' counts and shares take in part of that weight.", "These states are calculated without spin–orbit coupling, which would split Br 4p, In 5p and Rb 4p."], "caution": "The crystal's structure or ground state is in some doubt; see the notes after the results.", "values": {"filled_shells": {"Rb 4p": {"electrons_per_atom": 6.0, "centre_eV": -11.16, "lower_mark_eV": -11.2, "upper_mark_eV": -11.1}, "In 5s": {"electrons_per_atom": 1.0, "centre_eV": -6.9, "lower_mark_eV": -14.4, "upper_mark_eV": -2.5}, "In 5p": {"electrons_per_atom": 1.5, "centre_eV": null, "lower_mark_eV": null, "upper_mark_eV": -2.7}, "Ga 4s": {"electrons_per_atom": 1.8, "centre_eV": -3.59, "lower_mark_eV": -7.3, "upper_mark_eV": -0.2}, "Ga 4p": {"electrons_per_atom": 1.2, "centre_eV": null, "lower_mark_eV": null, "upper_mark_eV": -2.8}, "Br 4p": {"electrons_per_atom": 5.5, "centre_eV": -2.87, "lower_mark_eV": -4.8, "upper_mark_eV": -2.0}}, "shares_within_0.3_eV_of_the_valence_band_top_percent": {"Br 4p": 48, "Ga 4s": 42, "In 5p": 3, "In 5s": 2, "Ga 4p": 1, "the rest": 5}, "shares_within_0.3_eV_of_the_conduction_band_bottom_percent": {"In 5s": 38, "Ga 4p": 26, "Br 4p": 23, "Ga 4s": 1, "In 5p": 1, "the rest": 11}, "shares_of_the_highest_filled_state_percent": {"Br 4p": 50, "Ga 4s": 43, "In 5p": 2, "the rest": 5}, "shares_of_the_lowest_empty_state_percent": {"In 5s": 40, "Ga 4p": 29, "Br 4p": 20, "the rest": 10}}, "structure": {"cell": {"a": 11.078}, "sites": [["Rb", "8c", 0.25, 0.25, 0.25], ["In", "4a", 0, 0, 0], ["Ga", "4b", 0.5, 0.5, 0.5], ["Br", "24e", 0.2422, 0, 0]], "relaxed_in": "r²SCAN+rVV10", "starting_structure": "a calculated one from the Open Quantum Materials Database"}, "ground_state": {"method": "r²SCAN+rVV10", "program": "our DFT code", "energy_above_hull_meV_per_atom": 76, "magnetic_order": "none"}, "notes_on_the_results": {"notes": ["Part of In 5p lies far down, among the s bands, which pull its lower mark down to −15.3 eV, and can pull its centre too, which comes out at −7.74 eV, so neither is given as a value.", "Part of Ga 4p lies far down, among the s bands, which pull its lower mark down to −15.4 eV, and can pull its centre too, which comes out at −6.32 eV, so neither is given as a value.", "The highest energy at which Rb 4p holds most of the states is −11.13 eV, and the next band begins 3.60 eV above that.", "The remaining notes are on the crystal's structure and ground state.", "At its size, the gap in r²SCAN+rVV10 is typically 20 to 40% too narrow, by our tests, and can be under half the real one."]}, "run_times": {"this_property": ["Our DFT code, r²SCAN+rVV10 single point with density of states (10 atoms, 4×4×4 k-mesh, 9×9×9 k-mesh for the density of states): 6 s on 16 vCPUs (AMD EPYC)."]}}